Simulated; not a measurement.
{"formula": "Li2AgNpCl8", "space_group": "P-1", "property": "electric field gradients and quadrupole couplings", "method": {"name": "r²SCAN+U (U = 1 eV on Np)", "program": "dft", "known_error": "In our tests on 74 crystals, none a known magnet or with a U, 83 quadrupole couplings lay typically 10% from the measured ones, but small ones can be far off, and in four salts with nearly degenerate d orbitals Fe's Mössbauer splittings were mostly 1.6 to 3 times too large."}, "notes": ["The gradients are for atoms at rest. Vzz is the tensor's principal value of largest size. A coupling is the size of eQVzz/h, for the isotope's tabulated quadrupole moment Q (Stone, IAEA, INDC(NDS)-0833, 2021). A site's number counts its element's sites in the structure's order.", "Spin–orbit coupling is left out, which can move the gradients at and beside Np. In our tests it moved some heavy elements' by next to nothing, and Bi's in Bi₂Se₃ by over half.", "The gradients are those of the magnetic state, whose order, uneven filling of the orbitals or slight distortion can give a site a gradient or an asymmetry that the structure's symmetry forbids. Where it makes a site's atoms differ, the largest is given. An NQR line leaves out the hyperfine field of that order, which would split it.", "The remaining notes are on the crystal's structure and ground state.", "The ground state's moments on neptunium are the spins alone, without the orbital moments that spin–orbit coupling brings. The real moments on neptunium, and their order, may be quite different, or they may vanish.", "r²SCAN+U can choose the wrong magnetic order, or give one to a crystal that really has none."], "caution": "Some of these results are doubtful; see the notes after them.", "values": {"sites": {"Li": {"Vzz_1e21_V_per_m2": 0.028, "asymmetry": 0.32, "isotope": "7Li", "quadrupole_coupling_size_MHz": 0.027, "highest_NQR_line_MHz": 0.014}, "Ag": {"Vzz_1e21_V_per_m2": 3.92, "asymmetry": 0.86}, "Np": {"Vzz_1e21_V_per_m2": null}, "Cl1": {"Vzz_1e21_V_per_m2": 11.2, "asymmetry": 0.9, "Vzz_axis": "towards a neighbouring Ag", "isotope": "35Cl", "quadrupole_coupling_size_MHz": 22.1, "highest_NQR_line_MHz": 12.5}, "Cl2": {"Vzz_1e21_V_per_m2": 5.02, "asymmetry": 0.75, "Vzz_axis": "at 44° to its shortest bond (to Li)", "isotope": "35Cl", "quadrupole_coupling_size_MHz": 9.92, "highest_NQR_line_MHz": 5.41}, "Cl3": {"Vzz_1e21_V_per_m2": 15.1, "asymmetry": 0.05, "Vzz_axis": "towards a neighbouring Ag", "isotope": "35Cl", "quadrupole_coupling_size_MHz": 29.8, "highest_NQR_line_MHz": 14.9}, "Cl4": {"Vzz_1e21_V_per_m2": 5.57, "asymmetry": 0.5, "Vzz_axis": "towards a neighbouring Np", "isotope": "35Cl", "quadrupole_coupling_size_MHz": 11.0, "highest_NQR_line_MHz": 5.73}}}, "structure": {"cell": {"a": 6.484, "b": 6.96, "c": 8.065, "alpha": 70.09, "beta": 85.29, "gamma": 69.66}, "sites": [["Li", "2i", 0.4155, 0.3673, 0.1819], ["Ag", "1a", 0, 0, 0], ["Np", "1b", 0, 0, 0.5], ["Cl", "2i", 0.0836, 0.2058, 0.6966], ["Cl", "2i", 0.0886, 0.273, 0.2111], ["Cl", "2i", 0.3776, 0.7435, 0.0484], ["Cl", "2i", 0.4079, 0.7545, 0.5383]], "relaxed_in": "r²SCAN+U (U = 1 eV on Np)", "starting_structure": "a calculated one from the Alexandria database"}, "ground_state": {"method": "r²SCAN+U", "program": "dft", "energy_above_hull_meV_per_atom": 21, "magnetic_order": "ferrimagnetic", "kind_of_order_is_decided_in_this_method": false}, "notes_on_the_results": {"notes": ["In 10²¹ V/m², Vzz comes out as −10.9 (asymmetry 0.84) at Np. That isn't given as a value, since the f shell may be partly filled, and this calculation can't be relied on for which of its orbitals are filled.", "By Löwdin's projections, Cl1's p orbital along the axis of Vzz holds 1.69 electrons, and the two across it 1.83 each on average; Cl3's p orbital along the axis of Vzz holds 1.71 electrons, and the two across it 1.95 each on average; Cl4's p orbital along the axis of Vzz holds 1.72 electrons, and the two across it 1.85 each on average. These counts move charge from anions to cations, so they compare only between sites with like neighbours, and to about 0.03 electron. In our tests such counts followed large changes of a gradient, but not always those of about 10%.", "Where the asymmetry is near 1, Vzz's sign and axis say little.", "The remaining notes are on the crystal's structure and ground state.", "The magnetic order is undecided, since the lowest states are too close to rank with confidence.", "The electrons with a U may settle in several states, and this is the lowest that a search found in this cell.", "The crystal has moments on Ag, which has no U, and in our tests on such compounds the gap in r²SCAN+U was typically a third of HSE06's."]}, "run_times": {"this_property": ["r²SCAN+U single point with electric field gradients (12 atoms, 144 k-points, spin-polarised): 83 s on 16 vCPUs (Intel Xeon).", "r²SCAN+U single point (12 atoms, 144 k-points, spin-polarised): 93 s on 16 vCPUs (Intel Xeon).", "Together these used 47 vCPU-minutes."]}}